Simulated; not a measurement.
{"formula": "CsSb2O4(PO4)", "space_group": "C2/m", "property": "spin–orbit splittings at the band edges", "method": {"name": "r²SCAN with spin–orbit coupling", "program": "dft", "known_error": "In our tests on 11 semiconductors with no atom heavier than tellurium, r²SCAN's split-off energies were typically 5% under the measured ones (in Carrier and Wei, arXiv:cond-mat/0403409), while its gaps are usually too narrow, and its spin splittings have had only one test against measurement (Sakano et al., arXiv:1205.3005)."}, "notes": ["The bands, and so the gap, were made self-consistent with spin–orbit coupling, with no atom moved.", "The crystal has an inversion, which with time reversal keeps every level twofold, so no band's spins are split.", "Coordinates of k are in the reciprocal axes of the conventional cell.", "The remaining notes are on the crystal's structure and ground state.", "The gap in r²SCAN is typically 20 to 30% too narrow, by our tests."], "values": {"r²SCAN_gap_without_the_coupling_eV": 3.06, "r²SCAN_gap_with_the_coupling_eV": 3.07, "valence_top_at": "near k = (0.06, 0.31, −0.52)", "conduction_bottom_at": "Γ", "valence_spin_splitting_meV": 0, "valence_spin_splitting_coefficient_α_eV_Å": 0, "conduction_spin_splitting_meV": 0, "conduction_spin_splitting_coefficient_α_eV_Å": 0}, "structure": {"cell": {"a": 18.278, "b": 7.196, "c": 13.759, "beta": 120.42}, "sites": [["Cs", "4i", 0.1115, 0, 0.4276], ["Cs", "4i", 0.1364, 0, 0.9146], ["Sb", "4i", 0.3732, 0, 0.2295], ["Sb", "4i", 0.451, 0, 0.7363], ["Sb", "8j", 0.2057, 0.2511, 0.2307], ["P", "4i", 0.3413, 0, 0.4375], ["P", "4i", 0.3928, 0, 0.0038], ["O", "4i", 0.161, 0, 0.1897], ["O", "4i", 0.2478, 0, 0.7251], ["O", "4i", 0.338, 0, 0.0601], ["O", "4i", 0.39, 0, 0.5644], ["O", "4i", 0.4038, 0, 0.3936], ["O", "4i", 0.4872, 0, 0.0928], ["O", "8j", 0.0351, 0.3217, 0.7401], ["O", "8j", 0.1188, 0.2943, 0.2705], ["O", "8j", 0.127, 0.3233, 0.068], ["O", "8j", 0.2065, 0.2973, 0.808], ["O", "8j", 0.2153, 0.3245, 0.6042]], "relaxed_in": "r²SCAN", "starting_structure": "a measured one from the Crystallography Open Database"}, "ground_state": {"method": "r²SCAN", "program": "dft", "energy_above_hull_meV_per_atom": 0, "magnetic_order": "none"}, "notes_on_the_results": {"notes": ["Without the coupling, neither edge is a threefold level that lies clear of the other bands, so no split-off energy is given."]}, "run_times": {"this_property": ["r²SCAN+SOC single point with band energies (48 atoms, 24 k-points, with a search for the band edges over many further k-points): 80 s on 16 vCPUs (AMD EPYC)."]}}